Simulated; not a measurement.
{"formula": "Nb3AuSn", "space_group": "P2_1/m", "property": "optical response and colour of a metal", "method": {"name": "r²SCAN", "program": "dft", "known_error": "In our tests on 21 metals, its reflectance near 633 nm missed the measured one by 4 percentage points in the median, but by 19 to 28 in copper, TiN and AuAl₂, and in an earlier test by 38 in VN."}, "notes": ["The spectrum is that of independent particles, without local fields or spin–orbit coupling. The free electrons' damping isn't calculated, but taken as 0.1 eV. The transitions between bands are smeared by 0.1 eV, and their lifetimes, which would smooth peaks and dips, are left out.", "A reflectance is a flat surface's at normal incidence, and the colour is that of its mirror reflection in daylight. They and ε are means over polarisations. The film is free-standing and has that mean ε, and the sunlight is AM1.5G. The sphere is far smaller than the wavelength, and a value for a range is a mean over photon energy.", "r²SCAN puts the filled d bands of Au too high, so any transitions from them begin too low, in a true metal by some tenths of an eV.", "The lowest plasmon is taken as the first energy at which ε₁ rises through zero with an ε₂ under 2, or under 5 if that zero is sharp. The strongest peak of energy loss can lie far higher. Over 8 eV ε₁ often grazes zero, so the plasmon can be many eV wide, and another zero could have counted. Its energy hasn't been tested against measurement."], "structure": {"cell": {"a": 6.999, "b": 3.64, "c": 7.272, "beta": 92.92}, "sites": [["Nb", "2e", 0.03, 0.25, 0.1526], ["Nb", "2e", 0.2542, 0.25, 0.745], ["Nb", "2e", 0.4591, 0.25, 0.3492], ["Au", "2e", 0.8533, 0.25, 0.5469], ["Sn", "2e", 0.667, 0.25, 0.9412]], "relaxed_in": "r²SCAN", "starting_structure": "a calculated one from the Alexandria database"}, "values": {"unscreened_plasma_energy_of_free_electrons_eV": 2.56, "least_unscreened_plasma_energy_over_polarisations_eV": 2.21, "polarisation_of_plasmon_and_onset": "in the direction in which the crystal conducts best", "lowest_plasmon_eV": 16.22, "interband_onset_eV": null, "reflectance_percent": {"450 nm": 53, "550 nm": 55, "633 nm": 57, "650 nm": 58}, "permittivity_at_633_nm": {"ε1": 1.0, "ε2": 26}, "interband_ε2": {"0.5 eV": 64, "0.75 eV": 59, "1 eV": 46, "1.25 eV": 37, "1.5 eV": 33, "2 eV": 25, "3 eV": 20, "5 eV": 12}, "colour_CIELAB": {"L*": 79, "a*": 1, "b*": 2, "C*": 2}, "sunlight_absorbed_by_an_opaque_piece_percent": 41, "daylight_through_a_10_nm_film_percent": 18, "width_of_hyperbolic_range_eV": 0.0, "absorption_of_a_small_sphere_in_water_um2_per_um3": {"400 to 700 nm": 11, "700 to 1350 nm": 3.7}, "mean_interband_ε2_from_800_to_2500_nm": 47}, "ground_state": {"method": "r²SCAN", "program": "dft", "energy_above_hull_meV_per_atom": 95, "magnetic_order": "none"}, "notes_on_the_results": {"notes": ["The free electrons' plasma energy is 2.56 eV (2.9 along b, 2.6 at 6° from a and 2.2 nearly perpendicular to the ab plane). The plasmon is given for light polarised in the direction in which the crystal conducts best. That polarisation's ε₁ first rises through zero at 0.46 eV, but with an ε₂ of 67 that is too damped to count as a plasmon. The lowest zero that is sharp, or has little loss, is the plasmon at 16.22 eV.", "For light polarised in the direction in which the crystal conducts best, the ε₂ of the transitions between bands is already over 1 at 0.3 eV, the lowest energy that is looked at, so no onset is given. A clear window, in which it stays under 1 just above the plasmon, is looked for only where the plasmon lies under 5 eV.", "At 633 nm, by axis, ε is −4.4 + 29i at 34° from c, 1.1 + 25i along b and 6.4 + 22i at 37° from a. Depending on the polarisation, the reflectance runs from 52 to 62%, a contrast of 10 points.", "The absorption of a small sphere of it in water has no strong, clear peak between 0.5 and 5 eV, but rises to 46 μm² per μm³ by 5 eV. The sphere's plasmon needs ε₁ near −3.5 and a small ε₂.", "From 1.76 eV to 2.68 eV, ε₁ is negative for one polarisation and positive for another, and that is the widest of several such stretches. But to count as hyperbolic it has to be larger in size than ε₂ in both, and no such range is 0.05 eV wide. Within that stretch it comes nearest at 1.96 eV, where ε is −4.4 + 29i at 34° from c and 6.5 + 22i at 36° from a."]}, "run_times": {"this_property": ["r²SCAN single point with independent-particle optics (10 atoms, 336 k-points, 168-point k-mesh for the optics, 158 bands, k·p interpolation between the k-points): 47 s on 16 vCPUs (Intel Xeon)."]}}